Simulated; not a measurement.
{"formula": "CsHBrF", "space_group": "Pm", "property": "spin–orbit splittings at the band edges", "method": {"name": "r²SCAN with spin–orbit coupling", "program": "dft", "known_error": "In our tests on 11 semiconductors with no atom heavier than tellurium, r²SCAN's split-off energies were typically 5% under the measured ones (in Carrier and Wei, arXiv:cond-mat/0403409), while its gaps are usually too narrow, and its spin splittings have had only one test against measurement (Sakano et al., arXiv:1205.3005)."}, "notes": ["The bands, and so the gap, were made self-consistent with spin–orbit coupling, with no atom moved.", "The remaining notes are on the crystal's structure and ground state.", "The gap of a halide in r²SCAN+rVV10 is typically 25 to 35% too narrow, by our tests."], "caution": "The crystal's structure or ground state is in some doubt; see the notes after the results.", "structure": {"cell": {"a": 5.768, "b": 4.194, "c": 4.34, "beta": 107.52}, "sites": [["Cs", "1a", 0, 0, 0], ["H", "1b", 0.3433, 0.5, 0.5489], ["Br", "1b", 0.6054, 0.5, 0.3462], ["F", "1b", 0.1848, 0.5, 0.5913]], "relaxed_in": "r²SCAN+rVV10", "starting_structure": "a calculated one from the Alexandria database"}, "values": {"r²SCAN_gap_without_the_coupling_eV": 5.06, "r²SCAN_gap_with_the_coupling_eV": 4.99, "valence_top_at": "Γ", "conduction_bottom_at": "Γ", "valence_spin_splitting_meV": 0, "valence_spin_splitting_coefficient_α_eV_Å": 0.13, "conduction_spin_splitting_meV": 0, "conduction_spin_splitting_coefficient_α_eV_Å": "under 0.05"}, "ground_state": {"method": "r²SCAN+rVV10", "program": "dft", "energy_above_hull_meV_per_atom": 19, "magnetic_order": "none"}, "notes_on_the_results": {"notes": ["Without the coupling, neither edge is a threefold level that lies clear of the other bands, so no split-off energy is given.", "Spins at the valence edge: the band's two branches lie within 1 meV of each other. Near Γ they part by 2αk, with a linear coefficient α of 0.13 eV Å along [0 1 0] and next to nothing across it. The spins keep mostly to one axis, along [2 0 −3]. Their component along it makes up 95% of their squared length, with each direction of k weighted by its splitting squared. Rashba's pattern makes up 44% of the spins' squared length, with the same weights.", "Spins at the conduction edge: the band's two branches lie within 1 meV of each other. Near Γ they have no splitting that is linear in k, or one with a coefficient under 0.05 eV Å. The fit gives about 0.033, which is too small to be resolved here.", "The remaining notes are on the crystal's structure and ground state.", "The crystal's relaxation moved far from the starting structure.", "The crystal's strongest bonds, judged by their lengths, formed layers before its relaxation, and now form a three-dimensional network."]}, "run_times": {"this_property": ["r²SCAN single point, 2 runs (4 atoms): 7 s (90 k-points) and 9 s (420 k-points) on 4 vCPUs (Intel Xeon).", "r²SCAN single point with band energies, 2 runs (4 atoms, 90 k-points): 7 s (bands at 21 k-points) and 19 s (bands at 181 k-points) on 4 vCPUs (Intel Xeon).", "r²SCAN+SOC single point with band energies (4 atoms, 90 k-points, with a search for the band edges over many further k-points): 6 s on 16 vCPUs (AMD EPYC).", "Together these used 4.4 vCPU-minutes."]}}